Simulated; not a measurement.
{"what": "Modifying a surface, as before an etch: added HBr, on bare rutile TiO₂(110)", "coverage": "3 HBr molecules in the cell, which is 2.6 per nm², or 1/2 for each (1×1) cell of the unreconstructed face", "series": "The coverage changes, through 1, 2, 3, 4, 6 and 9 in the cell.", "method": "Plane-wave PAW DFT in our DFT code, with a smooth cutoff centred on 570 eV, a Γ-centred 2×2 mesh, a dipole correction, and Gaussian smearing of 0.02 eV, extrapolated to zero. Slabs and gases were relaxed in r²SCAN+rVV10. RPBE, rev-vdW-DF2 and HSE06 are single points on the r²SCAN+rVV10 structures and lattice, and of those only rev-vdW-DF2 has dispersion. The cell keeps the untreated lattice, so a modified layer can be strained. Energies have no zero-point, thermal or spin–orbit terms, and none is a barrier. Each slab's energy had a search for lower electronic states, spin-polarised ones included (a lighter one in HSE06). Each gas is the lowest of a few shapes, in each functional's own lowest spin, which needn't be the measured ground state.", "starting_surface": "Ti₃₆H₁₂O₇₈, over 114.8 Å². The slab was cut from the bulk crystal, with 3 trilayers, of which the lowest is held. Its back has split water, which stands in for the crystal below. Binding on this face swings with the number of layers. On the bare slab, split water is bound about 0.1 eV (8%) more strongly than the mean for six and seven layers, and NH₃ within 2% of it. The slab's highest filled level lies in its lower half, about 0.3 eV inside the upper half's gap.", "search": "Basin hopping with short anneals, on the learned potentials PET-MAD-XS and PET-MAD-S (1.6), which have no spin, tried 7,107 structures, with the added atoms on the surface, in its bonds and beneath it. From the lowest, 200 more were tried on another learned potential. The lowest structures at a lower coverage (repeated at other sites) and with other added elements were also tried here, first on a learned potential. The surface's own atoms could move, but none was added or lost. A structure didn't count if a molecule had come off (but for a hydride that hydrogen bonds hold), if two like added atoms had bonded, if one lay among the held atoms, or if it stood over 6 Å above the starting top. DFT calculated 20 of them and relaxed 18, with PET-MAD-S choosing the optimiser's steps. The lowest in this cell needn't be the real surface's form, nor one that it can reach.", "known_errors": "This surface's values haven't been checked against measurements. On elemental metals, r²SCAN+rVV10 overbound 14 measured adatoms by a mean 12% of their bonds (0.41 eV), and RPBE erred by 5%. Against nine measured enthalpies of reactions among main-group gases, the bare electronic energies were off by a mean 2% (0.16 eV) in r²SCAN+rVV10, 8% in RPBE, 5% in rev-vdW-DF2 and 2% in HSE06. Against four of tungsten's fluorides, which also lack spin–orbit coupling, r²SCAN+rVV10 overbound by a mean 7% (0.9 eV). Removal energies haven't been checked against measurements, and aren't etch rates. They can jump by several eV between coverages, with how well the hole heals. Of about 1,600 whose remaining atoms another calculation also reached, a fifth were over 10% lower with the rest in its lowest known form. RPBE's removal energies can be far below the others'. In one test each on Si, TiN and HfO₂, relaxing the slabs in RPBE at its own volume raised them by 1, 5 and 19% (up to 0.65 eV), which closed under a fifth of that difference. A second search, twice as hard and from another seed, ended over 0.05 eV a cell above or below the first in 3 of 78 plain overlayers, and in 33 of 76 rebuilt layers. Those 33 differed by a median 3% of the mean reaction energy (0.04 eV), and four by over 10%. On the same structures and one k-point, VASP differed from our DFT code by a mean 0.7% in both 173 reaction energies (0.01 eV) and 100 removal energies (0.03 eV).", "lowest_structure_in_r²SCAN+rVV10": "The added atoms lie on the surface, and break none of its back bonds. Still whole: 0 of the 3 HBr.", "reaction_energies_eV (negative is downhill)": [{"reaction": "HBr(g) → HBr(surface, split or whole)", "mean_from_the_starting_surface": {"r²SCAN+rVV10": -1.44, "RPBE": -0.54, "rev-vdW-DF2": -1.23, "HSE06": -1.07}, "methods_on_its_sign": "they agree", "mean_from_2_to_3_in_the_cell": {"r²SCAN+rVV10": -1.21, "RPBE": -0.26, "rev-vdW-DF2": -1.02, "HSE06": -0.79}}], "taking_off_an_atom": {"about": "The energy to take one atom of the surface into the gas, alone or with ligands from within 5 Å. PET-MAD-S ranked up to 12 unlike atoms that have enough within that reach, mostly with only their own and the nearest others, and DFT relaxed what the easiest of those left behind. That had no further search, so each value is an upper bound on its reaction's energy in this cell. A lone atom was taken from a modified site. Bonds and moves are net changes, since a like atom can drop into the hole. Only these products were tried.", "from_this_surface": [{"leaves_as": "H₂O(g)", "its_unpaired_electrons_in_r²SCAN+rVV10": 0, "energy_eV": {"r²SCAN+rVV10": 2.31, "RPBE": 1.08, "rev-vdW-DF2": 1.95, "HSE06": 1.93}, "methods_on_the_sign": "they agree", "bonds_cut": {"Ti–O": 2, "O–H": 1}, "its_ligands": "It had 1 of its 2 ligands, and took 1 from other atoms.", "atoms_tried": 9, "largest_move_of_the_rest_Å": 0.31}]}, "the_modified_layer": {"about": "All in r²SCAN+rVV10, as means over each group. For the surface's own atoms, two numbers are the values before and after the modification. Bonds are judged by distance. A back bond joins two of the starting surface's atoms, other than H and terminal groups, and counts as broken once it's 25% longer or another atom has gone into it. ICOHP (more negative for a stronger covalent bond, and not a bond energy) and the bond order ICOBI come from our DFT code's own, still provisional projection, and compare only between bonds of the same elements. Bader's charges are left out where their basins are in doubt. Löwdin's depend on the projection, and show only trends.", "added_atoms": [{"atoms": "3 Br, bonded to 1 Ti", "height_over_those_Å": 2.44, "Bader_charge_e": -0.53, "Löwdin_charge_e": -0.31, "Br–Ti": {"length_Å": 2.452, "ICOHP_eV": -3.75, "ICOBI": 0.86}}, {"atoms": "3 H, bonded to 1 O", "height_over_those_Å": 0.71, "Bader_charge_e": 0.62, "Löwdin_charge_e": 0.41, "H–O": {"length_Å": 0.975, "ICOHP_eV": -9.11, "ICOBI": 0.74}}], "lowest_and_highest_added_atom_over_the_starting_top_Å": [0.69, 1.34], "mean_distance_to_the_nearest_like_added_atom_Å": {"Br": 4.22, "H": 4.09}, "the_surface's_atoms": [{"atoms": "3 O, bonded to 1 H of the added atoms", "rise_Å": 0.01, "Bader_charge_e": [-1.04, -1.23], "change_of_Löwdin_charge_e": -0.13, "back_bonds_an_atom": {"before": 2.0, "kept": 2.0}, "kept_back_bonds": {"to": "Ti", "length_Å": [1.818, 1.998], "ICOHP_eV": [-6.06, -3.71], "ICOBI": [0.989, 0.522]}}, {"atoms": "3 Ti, bonded to 1 Br of the added atoms", "rise_Å": 0.32, "Bader_charge_e": [2.33, 2.3], "change_of_Löwdin_charge_e": -0.1, "back_bonds_an_atom": {"before": 5.0, "kept": 5.0}, "kept_back_bonds": {"to": "O", "length_Å": [1.911, 1.984], "ICOHP_eV": [-4.71, -3.93], "ICOBI": [0.727, 0.582]}}], "broken_back_bonds_in_the_cell": 0}, "levels_eV": {"about": "The edges are the highest filled and lowest empty levels on the mesh, from the vacuum over the top face. The whole slab's are often states of its untreated back, so the upper half's take only levels with a third or more of their weight above about the starting slab's middle, and can jump by 1 eV or more as a level crosses that share. They are a thin slab's, which may be surface states, and aren't the bulk's ionisation energy or electron affinity.", "edges": {"r²SCAN+rVV10": {"before": {"whole_slab": [-7.53, -5.29], "upper_half": [-7.93, -5.29]}, "after": {"whole_slab": [-7.19, -5.69], "upper_half": [-7.19, -5.57]}}, "HSE06": {"before": {"whole_slab": [-8.27, -4.87], "upper_half": [-8.65, -4.87]}, "after": {"whole_slab": [-7.67, -5.31], "upper_half": [-7.67, -5.18]}}}, "rise_of_the_vacuum_level_over_the_held_atoms'_potential": {"r²SCAN+rVV10": 0.47, "RPBE": 0.5, "rev-vdW-DF2": 0.38, "HSE06": 0.5}}, "other_structures": {"others_that_r²SCAN+rVV10_relaxed_to_within_0.01_to_0.2_eV_a_cell": 7, "some_with_other_sites_or_bonds (which needn't be the next lowest)": [{"r²SCAN+rVV10_energy_above_this_one_eV_a_cell": 0.02, "added_atoms": "3 Br bonded to 1 Ti; 3 H bonded to 1 O. Broken bonds of the surface's own: 1."}]}, "structure": {"about": "Relaxed in r²SCAN+rVV10, in Cartesian Å, and without its 84 deepest atoms.", "cell": [[10.972, 0.0, 0.0], [3.312, 10.46, 0.0], [0.0, 0.0, 30.0]], "added": ["Br 9.64 6.84 13.41", "Br 2.25 1.45 13.39", "Br 4.90 3.74 13.38", "H 7.22 10.12 12.84", "H 11.08 4.94 12.79", "H 3.28 5.45 12.77"], "others": ["O 2.88 6.04 12.10", "O 7.60 9.61 12.10", "O 11.45 4.38 12.08", "O 9.07 2.62 12.06", "O 6.67 0.87 12.04", "O 5.26 7.84 12.02", "Ti 7.89 1.71 10.98", "Ti 9.53 6.96 10.97", "Ti 2.39 1.73 10.96", "O 9.07 0.10 10.94", "Ti 4.81 3.49 10.94", "Ti 4.12 7.02 10.92", "O 2.87 8.57 10.92", "Ti 10.18 3.40 10.90", "O 10.02 8.84 10.90", "O 7.62 7.10 10.88", "O 2.83 3.61 10.88", "O 4.33 1.61 10.88", "Ti 5.59 0.04 10.87", "O 11.41 1.85 10.86", "O 6.73 3.37 10.85", "O 11.51 6.83 10.85", "O 9.08 5.07 10.84", "Ti 6.39 8.69 10.84", "O 5.25 5.40 10.81", "O 5.23 10.28 10.80", "Ti 1.67 5.21 10.69", "Ti 11.93 8.69 10.59", "Ti 7.16 5.22 10.56", "Ti 3.33 10.46 10.56", "O 6.71 0.85 9.52", "O 7.64 9.54 9.52", "O 9.08 2.59 9.52", "O 2.84 6.11 9.52", "O 11.48 4.33 9.51", "O 5.23 7.84 9.51", "O 2.38 1.73 8.86", "O 4.79 3.50 8.86", "O 9.54 6.97 8.84", "O 11.93 8.73 8.81", "O 14.26 10.44 8.80", "O 7.16 5.23 8.79"]}, "run_times": ["r²SCAN+rVV10 relaxation of the starting surface in our DFT code, with other functionals' single points (126 atoms): 2,396 s on 16 vCPUs (Intel Xeon).", "r²SCAN+rVV10 relaxations of a gas in our DFT code, with other functionals' single points, 2 runs (2 to 3 atoms): 320 to 800 s each on 8 vCPUs (AMD EPYC).", "relaxations with the treatment undone, on the learned potential PET-MAD-S (1.6): 31 s on 16 vCPUs (AMD EPYC 9755).", "HSE06 single points in our DFT code, from r²SCAN+rVV10's states, 2 runs (126 to 129 atoms): 1,237 to 2,808 s each on 32 vCPUs (AMD EPYC 9755, Intel Xeon).", "basin hopping on the learned potentials PET-MAD-XS and PET-MAD-S (1.6), 2 runs (132 atoms): 1,419 to 2,388 s each on 16 vCPUs (AMD EPYC, Intel Xeon).", "random changes to structures, with no calculation: 10 s on 4 vCPUs (AMD EPYC).", "relaxations with a learned potential, and not DFT, 4 runs (132 atoms): 3 to 50 s each on one shared H100.", "r²SCAN+rVV10 relaxations of a coverage's candidates in our DFT code, with other functionals' single points (132 atoms): 6,208 s on 16 vCPUs (Intel Xeon).", "r²SCAN+rVV10 relaxations of the surfaces that products leave behind, in our DFT code, with other functionals' single points (129 atoms): 3,849 s on 16 vCPUs (Intel Xeon)."]}